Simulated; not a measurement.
{"formula": "SrMg2Pt3", "space_group": "P6/mmm", "property": "orbital make-up of the electronic states", "method": {"name": "r²SCAN, with Löwdin's projections of the states", "program": "our DFT code", "known_error": "In our tests on 61 crystals, our DFT code and VASP agreed within 0.05 eV on a centre and 1 point on a share nine times in ten, but another choice of orbitals often changes a share by 10 to 60% of itself, and typically moves a centre by 0.1 eV, or by 0.3 for an early metal's d and 0.7 for a metal's p."}, "notes": ["Our DFT code projects the states on free atoms' orbitals, made orthogonal by Löwdin's method, and our own script averages over energy, so counts and shares are approximate.", "A shell's centre is the mean energy of the middle 80% of its filled states, over all its element's atoms, and its marks are the means around their 10% and 90% points. Its count includes its share of the bonds, so a formally empty shell has one too.", "Energies are from the Fermi level, and states are counted down to −12 eV. A shell may have gaps between its marks, so its centre is a mean and needn't be a level. Weight in a distant band can pull a mark far out, and the centre too.", "Densities of states are of both spins, and are converged to about 5%, except beside narrow peaks and in dips. Those at the Fermi level are averaged over about 0.1 eV, so beside a steep edge they take in its tail.", "The empty d shell of Sr is projected on for the shares, and not for the counts.", "The d shell of Sr is wide enough to take in part of the neighbours' states, so its weight at the Fermi level can be too high.", "These states are calculated without spin–orbit coupling, which would split Pt 5d."], "caution": "Some of these results are doubtful; see the notes after them.", "structure": {"cell": {"a": 5.721, "c": 4.108}, "sites": [["Sr", "1a", 0, 0, 0], ["Mg", "2c", "1/3", "2/3", 0], ["Pt", "3g", 0.5, 0, 0.5]], "relaxed_in": "r²SCAN", "starting_structure": "a calculated one from the Alexandria database"}, "values": {"filled_shells": {"Pt 5d": {"electrons_per_atom": 9.4, "centre_eV": -3.09, "lower_mark_eV": -4.7, "upper_mark_eV": -1.6}}, "states_at_the_fermi_level_per_eV_per_atom": 0.41, "mean_states_per_eV_per_atom_in_ranges_from_the_fermi_level": {"−1.5 to 0 eV": 0.41, "−0.3 to 0 eV": 0.43, "0 to 0.3 eV": 0.37, "0 to 1.5 eV": 0.35}, "shares_at_the_fermi_level_percent": {"Pt 5d": 31, "Sr 4d": 19, "the rest": 50}, "states_at_the_fermi_level_per_eV_per_atom_of_its_element": {"Sr 4d": 0.46, "Pt 5d": 0.25}}, "ground_state": {"method": "r²SCAN", "program": "our DFT code", "energy_above_hull_meV_per_atom": 77, "magnetic_order": "none"}, "notes_on_the_results": {"notes": ["Within 1.5 eV of the Fermi level the density of states, per eV and atom and averaged over about 0.1 eV, is highest (0.89) at the lower end of that range. Within 1.5 eV of the Fermi level it is lowest (0.27) at −0.90 eV.", "The rest of the states lies in shells that aren't named, such as most elements' outer s, or in no orbital, as between the atoms. At the Fermi level it is so large that the named shells are a poor description. Most metals' empty p shells aren't projected on, so their neighbours' counts and shares take in part of that weight."]}, "run_times": {"this_property": ["Our DFT code, r²SCAN single point with density of states, 2 runs (6 atoms, 441 k-points, 2,704-point k-mesh for the density of states): 24 to 26 s each on 4 vCPUs (AMD EPYC).", "Of these, the runs added for the analysis of the shells (methods run: r²SCAN) used 1.7 vCPU-minutes.", "Of these, the runs added for the analysis of the Fermi level (methods run: r²SCAN) used 96 vCPU-seconds.", "A calculation may also rest on runs that weren't added for it."]}}